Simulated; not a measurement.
{"formula": "La4N2SeS2", "space_group": "C2/m", "property": "large polarons", "method": {"name": "r²SCAN+rVV10, by Fröhlich's model and Feynman's solution of it, from the band masses, the Born charges and the vibrations at Γ, with the response to a field in r²SCAN", "program": "dft", "known_error": "In our tests on six simple semiconductors and halides, the electrons' coupling lay within 20% of the value that follows from measurements in five (listed by Devreese, arXiv:cond-mat/0004497) and was half of it in CuCl (whose measured phonon we took from memory), and holes, edges of d or f bands and compounds of Pb, Bi or Po weren't tested."}, "notes": ["Spin–orbit coupling is left out. Where an edge is made of the levels of Se, other than s levels, it can change that carrier's mass severalfold, and the other values change with the mass.", "Masses are in electron masses, at the polar phonons' energy from each band edge, and α is the Fröhlich coupling. The model leaves out short-range forces, which can trap a carrier whatever its α.", "Here k is in the reciprocal vectors of the cell that is given.", "The remaining notes are on the crystal's structure and ground state.", "The gap in r²SCAN+rVV10 is typically 20 to 30% too narrow, by our tests."], "caution": "Some of these results are doubtful; see the notes after them.", "values": {"electron_frohlich_coupling": null, "electron_polaron_binding_meV": null, "electron_polaron_mass_m_e": null, "hole_frohlich_coupling": 1.99, "hole_polaron_binding_meV": 83, "hole_polaron_mass_m_e": 1.3, "mean_longitudinal_polar_phonon_meV": 40}, "structure": {"cell": {"a": 16.32, "b": 3.981, "c": 7.973, "beta": 120.31}, "sites": [["La", "4i", 0.2273, 0, 0.2868], ["La", "4i", 0.4779, 0, 0.6978], ["N", "4i", 0.3281, 0, 0.6271], ["Se", "2a", 0, 0, 0], ["S", "4i", 0.1182, 0, 0.6852]], "relaxed_in": "r²SCAN+rVV10", "starting_structure": "a calculated one from the Alexandria database"}, "ground_state": {"method": "r²SCAN+rVV10", "program": "dft", "energy_above_hull_meV_per_atom": 95, "magnetic_order": "none"}, "notes_on_the_results": {"notes": ["ε∞ is 6.40 and ε₀ is 19.6, and 1/ε∞ − 1/ε₀, as a mean over directions, is 0.105. The longitudinal polar modes that screen most lie between 21 and 70 meV. One mean stands for them only roughly.", "Electrons, at the zone-boundary point k = (1, 0, 0): the conductivity mass is 0.75, and α uses ⟨√m⟩² = 1.1. Summed over the polar modes, α is 2.09, and with a mean phonon of 41 meV the length √(ħ/2mω) is 9.1 Å. The polaron is bound by 88.0 meV, and its mass is 1.2. By direction and band, the masses run from about 0.47 to 9.1 or more, so one mass stands for them only roughly. None of these numbers for the electrons counts as a value, since in r²SCAN+rVV10 another valley at Γ, or a flat stretch of the band, lies within 0.05 eV of their edge, and the model leaves that out.", "Holes, at Γ: the conductivity mass is 0.75, and α uses ⟨√m⟩² = 0.99. Summed over the polar modes, α is 1.99, and with a mean phonon of 40 meV the length √(ħ/2mω) is 9.7 Å. The polaron is bound by 82.8 meV, and its mass is 1.3. With the band's anisotropy, the coupling is taken to add to the polaron's mass as α = 2.66 would in a round band. By direction and band, the masses run from about 0.33 to 2.5 or more, so one mass stands for them only roughly.", "With so narrow a calculated gap, ε∞ and a light band's mass can be far off, and the polarons' values with them."]}, "run_times": {"this_property": ["r²SCAN+rVV10 finite-difference Γ-point phonons with their ground state (9 atoms, 108 k-points): 1.7 min on 16 vCPUs (Intel Xeon).", "r²SCAN DFPT permittivity and Born charges with their ground state (9 atoms, 108 k-points, further k-points of its own for the field's response): 70 s on 16 vCPUs (Intel Xeon).", "r²SCAN+rVV10 single point with band energies, 2 runs (9 atoms, 48 k-points, bands at 105 k-points): 9 to 11 s each on 16 vCPUs (Intel Xeon).", "r²SCAN+rVV10 single point with band energies, 3 runs (9 atoms, 48 k-points): from 8 s (bands at 5 k-points) to 10 s (bands at 8 k-points) on 4 vCPUs (Intel Xeon), summing to 26 s.", "Together these used 52 vCPU-minutes."]}}